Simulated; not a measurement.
{"formula": "Sr2Ag2USe5", "space_group": "C2/m", "property": "band gap", "method": {"name": "HSE06, without phonons or spin–orbit coupling", "program": "dft", "known_error": "We have no test on such magnets, and in our tests on four magnetic dioxides of actinides HSE06 missed the measured gap by 0.3 eV on average."}, "notes": ["Whether the gap is direct is judged in the zone of the magnetic cell, which is twice as large as the crystal's primitive cell and folds its bands.", "HSE06 with spin–orbit coupling isn't set up here for magnets.", "Spin–orbit coupling, which is left out, splits a partly filled f shell, and may change this gap markedly.", "The remaining notes are on the crystal's structure and ground state.", "A partly filled 5f shell has several states in r²SCAN, and a calculation can end in one that is up to 0.1 eV per atom above the lowest, with another gap and another ranking of the magnetic orders.", "The ground state's moments on uranium are the spins alone, without the orbital moments that spin–orbit coupling brings. The real moments on uranium, and their order, may be quite different, or they may vanish.", "r²SCAN puts the filled 5f levels of uranium too high and the empty ones too low, so the real gap may be much wider than r²SCAN's.", "r²SCAN+rVV10 can choose the wrong magnetic order, or give one to a crystal that really has none."], "caution": "The crystal's structure or ground state is in some doubt; see the notes after the results.", "structure": {"cell": {"a": 14.037, "b": 4.216, "c": 10.279, "beta": 120.4}, "sites": [["Ag", "4i", 0.4145, 0, 0.6752], ["Sr", "4i", 0.1602, 0, 0.7281], ["U", "2a", 0, 0, 0], ["Se", "2d", 0, 0.5, 0.5], ["Se", "4i", 0.1826, 0, 0.2927], ["Se", "4i", 0.3851, 0, 0.062]], "relaxed_in": "r²SCAN+rVV10", "starting_structure": "a calculated one, made by putting other elements into a structure from the Materials Project or the Crystallography Open Database and relaxing it with the learned potential PET-OMat"}, "values": {"band_gap_eV": 1.82, "gap_type": "indirect", "least_direct_gap_eV": 2.01, "band_gap_with_spin_orbit_eV": null}, "ground_state": {"method": "r²SCAN+rVV10", "program": "dft", "energy_above_hull_meV_per_atom": 8, "band_gap_eV": 0.56, "band_gap_with_spin_orbit_eV": 0.4, "magnetic_order": "antiferromagnetic", "kind_of_order_is_decided_in_this_method": false}, "notes_on_the_results": {"notes": ["The remaining notes are on the crystal's structure and ground state.", "The magnetic order is undecided, since the lowest states are too close to rank with confidence.", "The gap depends on the order: in r²SCAN+rVV10 and on the same k-points, another state, with a net moment of 2.0 μB per formula unit, has a gap that is 0.06 eV narrower.", "The ground state's band edges weren't searched for again with spin–orbit coupling, so its gap with that may be too wide."]}, "run_times": {"this_property": ["HSE06 single point with band energies, 2 runs (20 atoms, 15 k-points, bands at 7 k-points, spin-polarised): 15 to 60 min each on 16 vCPUs (AMD EPYC).", "PBEsol+U single point, 2 runs (20 atoms, 12 k-points, spin-polarised): 69 s to 9.9 min each on 4 vCPUs (Intel Xeon).", "PBEsol+U search for the lowest filling of the orbitals (20 atoms, 12 k-points, spin-polarised, light settings): 4.3 min on 16 vCPUs (AMD EPYC).", "Together these used 22 vCPU-hours."]}}